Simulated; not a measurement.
{"formula": "Ca2CoTeO6", "space_group": "P2_1/c", "property": "orbital make-up of the electronic states", "method": {"name": "r²SCAN+U (U = 2.3 eV on Co), with Löwdin's projections of the states", "program": "our DFT code", "known_error": "In our tests on eleven compounds of Cr to Ni, VASP's U, which acts on other orbitals than our DFT code's, gave the d states 1 to 9 points more of the valence edge, in one made the lowest empty state another band's, and moved the d states' centre up by up to 0.4 eV and the anion's p down by up to 0.6 in the five where those were compared, while another choice of orbitals often changes a share by 10 to 60% of itself."}, "notes": ["Our DFT code projects the states on free atoms' orbitals, made orthogonal by Löwdin's method, and our own script averages over energy, so counts and shares are approximate.", "A shell's centre is the mean energy of the middle 80% of its filled states, over all its element's atoms, and its marks are the means around their 10% and 90% points. Its count includes its share of the bonds, so a formally empty shell has one too.", "What a shell has below the lowest energy that is counted, as in the 2s bands of N, O and F, is left out, so its count can be short.", "Energies are from the valence-band top, and states are counted down to −12 eV, or −17 for Te 5s. A shell may have gaps between its marks, so its centre is a mean and needn't be a level. Weight in a distant band can pull a mark far out, and the centre too.", "The U lowers the filled states of the shell that it acts on and raises the empty ones, so these figures depend on its size.", "The shares of the highest filled and the lowest empty state are means over any states that are degenerate with them. Those within 0.3 eV can differ, since a flatter band nearby can outweigh that state.", "The empty d shell of Ca is projected on for the shares, and not for the counts.", "The d shell of Ca is wide enough to take in part of the neighbours' states, so its weight in the filled states can be too high.", "These states are calculated without spin–orbit coupling, which would split Te 5p.", "The remaining notes are on the crystal's structure and ground state.", "In our tests on oxides, the gap in r²SCAN with a U missed measured ones by 0.5 eV on average, and was about as often too wide as too narrow.", "r²SCAN+U can choose the wrong magnetic order, or give one to a crystal that really has none."], "caution": "Some of these results are doubtful; see the notes after them.", "structure": {"cell": {"a": 5.45, "b": 5.613, "c": 9.418, "beta": 125.03}, "sites": [["Ca", "4e", 0.2348, 0.0548, 0.7487], ["Co", "2a", 0, 0, 0], ["Te", "2d", 0.5, 0, 0.5], ["O", "4e", 0.1676, 0.1914, 0.454], ["O", "4e", 0.2607, 0.7168, 0.4468], ["O", "4e", 0.3568, 0.0331, 0.2602]], "relaxed_in": "r²SCAN+U (U = 2.3 eV on Co)", "starting_structure": "a calculated one from the Materials Project"}, "values": {"filled_shells": {"Co 3d": {"electrons_per_atom": 7.2, "centre_eV": -2.62, "lower_mark_eV": -5.1, "upper_mark_eV": -0.3}, "Te 5s": {"electrons_per_atom": 0.7, "centre_eV": -9.82, "lower_mark_eV": -10.1, "upper_mark_eV": -8.3}, "Te 5p": {"electrons_per_atom": 1.2, "centre_eV": -5.92, "lower_mark_eV": -6.5, "upper_mark_eV": -3.8}, "O 2p": {"electrons_per_atom": 5.2, "centre_eV": -2.78, "lower_mark_eV": -5.9, "upper_mark_eV": -1.1}}, "shares_within_0.3_eV_of_the_valence_band_top_percent": {"Co 3d": 60, "O 2p": 38, "Ca 3d": 1, "the rest": 1}, "shares_within_0.3_eV_of_the_conduction_band_bottom_percent": {"O 2p": 32, "Te 5s": 23, "Co 3d": 4, "Ca 3d": 1, "the rest": 40}, "shares_of_the_highest_filled_state_percent": {"Co 3d": 57, "O 2p": 41, "Ca 3d": 1, "the rest": 1}, "shares_of_the_lowest_empty_state_percent": {"O 2p": 30, "Te 5s": 22, "Co 3d": 1, "the rest": 47}}, "ground_state": {"method": "r²SCAN+U", "program": "our DFT code", "energy_above_hull_meV_per_atom": 0, "magnetic_order": "antiferromagnetic"}, "notes_on_the_results": {"notes": ["The rest of the states lies in shells that aren't named, such as most elements' outer s, or in no orbital, as between the atoms. At the conduction-band bottom it is so large that the named shells are a poor description. Most metals' empty p shells aren't projected on, so their neighbours' counts and shares take in part of that weight.", "The remaining notes are on the crystal's structure and ground state.", "The electrons with a U may settle in several states, and this is the lowest that a search found in this cell."]}, "run_times": {"this_property": ["Our DFT code, r²SCAN+U single point with density of states, 2 runs (40 atoms, 4×4×4 k-mesh, 392-point k-mesh for the density of states, spin-polarised): 3.7 to 4.2 min each on 16 vCPUs (AMD EPYC).", "Of these, the runs added for the analysis of the shells (methods run: r²SCAN+U) used 59 vCPU-minutes.", "Of these, the runs added for the analysis of the band edges (methods run: r²SCAN+U) used 67 vCPU-minutes.", "A calculation may also rest on runs that weren't added for it."]}}